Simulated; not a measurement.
{"material": "amorphous SiO₂/largely crystalline HfO₂ with an oxide layer of 75% Ga and 25% Nd", "family": "dipole layers between amorphous silica and largely crystalline hafnia", "design": {"dopant": "Ga", "codopant": "Nd", "share": 25}, "added_cations_1e14_per_cm2": {"Ga": 5.44, "Nd": 1.81}, "method": "Learned potentials made this structure. NEP89 quenched the two films, and PET-MAD relaxed them, and then, with every mass set to 25 u, melted the middle of the stack at 5000 K, held it at 3200 K for 4.5 ps, cooled it to 1400 K in 9 ps and then to 100 K, and relaxed it. r²SCAN in our DFT code at 500 eV (PAW, Γ point, dipole correction) then relaxed it for up to 12 steps, towards 0.12 eV/Å. Atoms tagged 0 stayed where the potentials put them, and those tagged 2 moved as one body. The undoped stacks' and crystalline oxides' values were calculated beforehand in our DFT code, with the same PAW files. A threshold shift is the vacuum step of a blank, which is the same stack with a layer of HfO₂, less this stack's. The learned potential is poor for open 4f shells, so it melted La in place of Nd, and only the DFT relaxation tells the two apart. There Nd is trivalent, with its 4f electrons held in the core, so their levels are left out of the gap.", "check_against_measurements": "This method missed its check: for six elements, differences between mean shifts were 0.32 V off, where 0.25 was allowed and predicting no change gives 0.44. That supports a large change's direction, and not its size. The other quantities are unchecked. No measured shift was compared for Ga. No measured shift was compared for Nd.", "limits": "There is no silicon channel, gate metal or fixed charge, and the layer was put at the interface by hand. The potentials have no explicit long-range electrostatics. PET-MAD's energies favour large dipoles more than r²SCAN's do, so it probably exaggerates differences between layers. The slab's free faces can set its gap. The melt's height is fixed by an assumed volume for each oxide, which the added thickness mostly repeats.", "note": "This is one small glass. Its step scatters from glass to glass by 0.6 to 1.2 V, depending on the layer, so only the mean of many is a prediction. A state's shares are as our DFT code divides it among the atoms, and another division would give other shares.", "caution": "Some of these results are doubtful; see the notes after them.", "zero_of_the_shifts": "The blank only adds HfO₂ to HfO₂, which should shift nothing, yet its vacuum step lies 0.26 ± 0.05 V from that of the stack with no layer, for an unknown cause. So the zero of these shifts is unsure by about that much, and those from the blank were mostly more negative than the measured ones. This layer's mean shift is negative from the blank and positive from the stack with no layer, so the calculation doesn't show which way it moves a threshold.", "threshold_shift_of_all_cells_V": {"mean": -0.177, "standard_error": 0.075, "cells": 128, "mean_from_the_stack_with_no_layer": 0.088}, "r2SCAN": {"vacuum_step_hafnia_less_silica_eV": -0.267, "slab_gap_eV": 4.102, "highest_filled_state_shares": {"Si": 0.03, "O": 0.94, "Hf": 0.01, "Ga": 0.01, "Nd": 0.01}, "lowest_empty_state_shares": {"Si": 0.04, "O": 0.58, "Hf": 0.12, "Ga": 0.24, "Nd": 0.02}, "threshold_shift_V": -0.13, "largest_force_left_eV_per_angstrom": 0.117, "dopants": {"Ga": {"effective_coordination_number": 4.19, "oxygen_bond_angstrom": 1.871, "share_of_its_oxygens_on_Si": 0.48, "share_of_its_oxygens_on_Hf": 0.65}, "Nd": {"effective_coordination_number": 5.61, "oxygen_bond_angstrom": 2.41, "share_of_its_oxygens_on_Si": 0.46, "share_of_its_oxygens_on_Hf": 0.54}}, "Si_O_Si_bridges": 39, "oxygens_on_one_Si": 18, "O_O_bonds": 0}, "structure_from_the_learned_potentials": {"cell_angstrom": [10.5, 10.5, 30.0], "elements": "Si O O Si Si Si Si O O Si Si O Si O O O O O O Si O O Si O O O O Si O Si O Si O O O O O O Si O O O Si O Si O Si Si O Si O Si Si O O Si O O O O O O O Si O Si O O O O O O O O O O Hf O O O O O O Hf Hf O Hf Hf Hf Hf O Hf O O Hf Hf Hf O O O O O O Hf Hf O O O O O O O Hf O O Hf O O O O O Hf O Hf O O O O O O O Hf O Hf O Hf Hf O O O Hf O Hf Hf Ga O O O O O O Nd O O O Ga Nd O Ga Ga Ga O Ga O", "tags": "11100111110010101000110110011010100010101011100001110010100110110111010111121121121111111211121121112122112111212211122121112212122112112111221111111111111111111111", "positions_angstrom": [[3.229, 1.258, 13.595], [4.128, 4.284, 10.817], [4.251, 6.61, 11.925], [3.596, 3.694, 6.731], [5.059, 10.08, 8.551], [8.919, 4.709, 11.782], [3.283, 5.348, 11.652], [6.669, 7.679, 12.175], [1.874, 2.019, 13.198], [0.394, 7.876, 13.334], [6.963, 6.134, 8.318], [6.933, 4.547, 8.609], [9.956, 9.689, 11.279], [4.485, 0.013, 5.34], [8.358, 10.17, 15.557], [4.47, 0.942, 7.855], [9.53, 8.444, 14.044], [0.477, 1.61, 7.998], [4.698, 9.013, 7.403], [1.615, 8.083, 7.19], [2.669, 4.799, 13.011], [10.317, 5.89, 9.419], [4.222, 6.594, 6.684], [0.003, 4.378, 11.526], [8.146, 3.742, 10.757], [10.227, 4.294, 7.34], [6.672, 10.283, 8.717], [5.334, 7.163, 12.947], [5.9, 0.39, 11.795], [5.058, 1.201, 6.337], [2.869, 3.18, 15.384], [3.952, 9.093, 5.939], [10.207, 10.433, 9.882], [4.401, 7.62, 5.403], [2.312, 8.982, 5.98], [0.42, 6.954, 7.117], [1.588, 8.589, 14.137], [8.428, 6.353, 7.616], [4.337, 3.086, 9.767], [5.656, 6.439, 7.426], [3.366, 0.077, 12.413], [4.059, 3.789, 8.278], [4.416, 0.422, 11.175], [3.694, 1.737, 10.438], [7.274, 3.276, 9.51], [4.502, 2.638, 5.887], [7.608, 0.792, 7.818], [0.862, 3.185, 7.815], [8.03, 2.126, 8.69], [7.751, 7.468, 10.994], [0.975, 2.669, 17.516], [0.836, 4.945, 10.245], [9.959, 5.845, 7.856], [2.048, 3.235, 6.715], [8.48, 8.942, 11.112], [10.395, 0.1, 8.252], [6.985, 7.115, 9.626], [1.39, 3.783, 9.242], [3.802, 5.15, 6.082], [4.37, 9.787, 9.972], [10.117, 7.925, 16.597], [8.996, 0.065, 7.389], [6.564, 1.918, 19.966], [6.485, 6.377, 15.5], [0.916, 9.347, 7.991], [10.489, 1.529, 16.852], [5.877, 2.635, 9.89], [0.088, 5.005, 16.263], [6.688, 1.162, 6.502], [2.055, 5.865, 10.729], [2.917, 7.122, 7.598], [8.726, 6.292, 11.445], [2.571, 0.752, 17.89], [9.995, 5.706, 19.462], [3.814, 10.416, 20.745], [6.682, 0.304, 24.66], [8.336, 3.497, 14.939], [8.002, 5.668, 15.595], [8.612, 6.08, 23.019], [0.589, 8.792, 19.856], [10.49, 0.123, 17.709], [9.876, 4.04, 22.278], [0.414, 8.447, 11.788], [7.862, 2.547, 18.504], [1.602, 4.445, 14.598], [0.317, 6.305, 13.872], [4.035, 10.343, 16.935], [4.288, 8.664, 19.894], [0.058, 2.372, 21.166], [5.21, 5.88, 23.529], [9.031, 7.524, 20.822], [5.532, 2.329, 21.698], [10.315, 3.167, 14.342], [3.523, 9.472, 23.487], [7.014, 10.352, 19.915], [10.239, 5.974, 21.705], [7.549, 7.658, 22.313], [4.509, 6.879, 18.828], [9.436, 2.734, 19.62], [1.465, 3.74, 19.999], [6.594, 4.882, 24.503], [2.863, 5.712, 15.724], [0.314, 7.581, 22.783], [5.442, 9.923, 23.469], [2.885, 2.519, 18.735], [6.302, 8.518, 20.635], [7.356, 2.747, 22.57], [6.277, 6.083, 21.755], [2.966, 4.479, 18.001], [3.502, 7.535, 21.246], [1.934, 2.543, 22.404], [3.727, 8.51, 16.073], [2.686, 0.615, 22.232], [6.008, 7.951, 23.639], [3.176, 0.293, 14.95], [9.945, 7.632, 18.736], [3.976, 2.828, 20.411], [6.328, 0.336, 21.852], [4.568, 4.167, 22.506], [5.464, 9.669, 18.292], [3.456, 6.612, 24.031], [2.796, 4.086, 21.616], [1.365, 6.676, 18.086], [7.143, 9.469, 16.891], [8.491, 9.338, 22.931], [9.835, 0.872, 22.374], [7.605, 0.555, 18.07], [8.847, 2.467, 24.609], [2.881, 8.917, 18.389], [1.783, 5.706, 21.997], [4.403, 1.358, 23.056], [0.826, 4.732, 18.174], [7.625, 1.83, 14.076], [8.124, 0.996, 23.49], [5.426, 5.875, 16.632], [10.099, 9.374, 21.69], [8.248, 4.123, 23.704], [7.997, 8.09, 18.253], [1.417, 1.009, 20.328], [8.854, 10.204, 20.298], [2.406, 7.739, 22.787], [1.401, 9.67, 22.535], [4.319, 4.045, 16.367], [3.219, 6.962, 17.301], [10.037, 9.497, 15.595], [5.748, 0.232, 15.785], [4.87, 8.574, 13.551], [6.757, 7.951, 15.601], [5.778, 6.064, 14.05], [0.315, 0.734, 15.364], [6.24, 3.444, 15.649], [6.637, 6.209, 19.298], [7.174, 4.328, 18.352], [4.467, 2.352, 17.501], [4.591, 2.101, 13.629], [0.197, 1.509, 13.612], [7.299, 9.99, 13.292], [8.34, 4.478, 13.234], [1.418, 10.189, 18.928], [3.308, 9.023, 14.298], [5.918, 1.828, 14.822], [9.787, 0.312, 12.484], [9.726, 6.477, 15.466], [9.067, 2.384, 16.702]]}, "structure_after_r2SCAN": {"cell_angstrom": [10.5, 10.5, 30.0], "elements": "Si O O Si Si Si Si O O Si Si O Si O O O O O O Si O O Si O O O O Si O Si O Si O O O O O O Si O O O Si O Si O Si Si O Si O Si Si O O Si O O O O O O O Si O Si O O O O O O O O O O Hf O O O O O O Hf Hf O Hf Hf Hf Hf O Hf O O Hf Hf Hf O O O O O O Hf Hf O O O O O O O Hf O O Hf O O O O O Hf O Hf O O O O O O O Hf O Hf O Hf Hf O O O Hf O Hf Hf Ga O O O O O O Nd O O O Ga Nd O Ga Ga Ga O Ga O", "tags": "11100111110010101000110110011010100010101011100001110010100110110111010111121121121111111211121121112122112111212211122121112212122112112111221111111111111111111111", "positions_angstrom": [[2.902, 1.343, 13.444], [4.034, 4.301, 10.872], [4.181, 6.712, 11.792], [3.596, 3.694, 6.731], [5.059, 10.08, 8.551], [8.854, 4.8, 11.748], [3.202, 5.436, 11.642], [6.597, 7.747, 12.193], [1.545, 2.076, 13.025], [0.218, 8.022, 13.359], [6.963, 6.134, 8.318], [6.933, 4.547, 8.609], [9.783, 9.8, 11.266], [4.485, 0.013, 5.34], [7.9, 10.274, 15.509], [4.47, 0.942, 7.855], [9.435, 8.766, 14.051], [0.477, 1.61, 7.998], [4.698, 9.013, 7.403], [1.615, 8.083, 7.19], [2.512, 5.015, 13.018], [10.274, 5.871, 9.417], [4.222, 6.594, 6.684], [-0.043, 4.469, 11.566], [8.185, 3.756, 10.718], [10.227, 4.294, 7.34], [6.672, 10.283, 8.717], [5.192, 7.283, 12.879], [5.717, 0.486, 11.833], [5.058, 1.201, 6.337], [2.556, 3.332, 15.33], [3.952, 9.093, 5.939], [10.145, 10.471, 9.862], [4.401, 7.62, 5.403], [2.312, 8.982, 5.98], [0.42, 6.954, 7.117], [1.594, 8.396, 14.037], [8.428, 6.353, 7.616], [4.304, 3.138, 9.792], [5.656, 6.439, 7.426], [3.142, 0.132, 12.31], [4.059, 3.789, 8.278], [4.277, 0.466, 11.145], [3.615, 1.78, 10.371], [7.265, 3.277, 9.514], [4.502, 2.638, 5.887], [7.608, 0.792, 7.818], [0.862, 3.185, 7.815], [8.03, 2.126, 8.69], [7.646, 7.536, 10.98], [0.456, 2.801, 17.485], [0.802, 4.945, 10.244], [9.959, 5.845, 7.856], [2.048, 3.235, 6.715], [8.325, 9.032, 11.07], [10.395, 0.1, 8.252], [6.907, 7.144, 9.605], [1.39, 3.783, 9.242], [3.802, 5.15, 6.082], [4.33, 9.814, 9.956], [9.615, 8.007, 16.583], [8.996, 0.065, 7.389], [6.002, 2.0, 19.878], [6.141, 6.444, 15.458], [0.916, 9.347, 7.991], [9.996, 1.686, 16.78], [5.852, 2.698, 9.943], [-0.281, 5.108, 16.199], [6.688, 1.162, 6.502], [2.008, 5.904, 10.657], [2.917, 7.122, 7.598], [8.66, 6.376, 11.376], [1.957, 0.84, 17.738], [9.486, 5.817, 19.361], [3.228, 10.564, 20.638], [6.103, 0.426, 24.571], [8.0, 3.594, 14.83], [7.639, 5.694, 15.565], [8.033, 6.202, 22.931], [0.038, 8.907, 19.786], [9.929, 0.218, 17.579], [9.297, 4.162, 22.19], [0.241, 8.594, 11.812], [7.228, 2.682, 18.38], [1.326, 4.629, 14.535], [-0.079, 6.456, 13.852], [3.59, 10.635, 16.871], [3.741, 8.809, 19.825], [-0.546, 2.506, 21.061], [4.631, 6.002, 23.44], [8.449, 7.619, 20.731], [4.96, 2.442, 21.601], [10.01, 3.288, 14.307], [2.944, 9.594, 23.399], [6.481, 10.474, 19.82], [9.663, 6.091, 21.632], [6.97, 7.78, 22.225], [4.034, 7.052, 18.722], [8.772, 2.848, 19.552], [0.889, 3.838, 19.93], [6.016, 5.004, 24.415], [2.452, 5.838, 15.751], [-0.264, 7.703, 22.695], [4.863, 10.045, 23.38], [2.286, 2.544, 18.712], [5.733, 8.647, 20.564], [6.777, 2.869, 22.481], [5.713, 6.205, 21.635], [2.519, 4.481, 18.005], [2.941, 7.674, 21.161], [1.355, 2.665, 22.316], [3.486, 8.708, 16.047], [2.108, 0.737, 22.143], [5.429, 8.073, 23.551], [2.787, 0.412, 14.818], [9.399, 7.734, 18.682], [3.39, 2.914, 20.358], [5.749, 0.458, 21.764], [3.989, 4.289, 22.418], [4.937, 9.847, 18.236], [2.877, 6.734, 23.943], [2.218, 4.2, 21.542], [0.93, 6.812, 18.034], [6.603, 9.592, 16.787], [7.912, 9.46, 22.842], [9.256, 0.994, 22.286], [7.098, 0.67, 17.981], [8.268, 2.589, 24.52], [2.344, 9.046, 18.31], [1.204, 5.828, 21.908], [3.824, 1.48, 22.967], [0.413, 4.892, 18.114], [7.284, 1.946, 13.967], [7.546, 1.118, 23.401], [5.049, 5.972, 16.557], [9.524, 9.498, 21.622], [7.67, 4.245, 23.616], [7.442, 8.208, 18.206], [0.853, 1.159, 20.176], [8.323, 10.32, 20.208], [1.827, 7.861, 22.698], [0.822, 9.792, 22.447], [3.95, 4.113, 16.453], [2.766, 7.202, 17.21], [9.595, 9.678, 15.719], [5.316, 0.381, 15.676], [4.741, 8.703, 13.472], [6.479, 8.004, 15.53], [5.503, 6.142, 13.981], [-0.109, 0.9, 15.319], [5.846, 3.473, 15.657], [6.116, 6.402, 19.242], [6.331, 4.383, 18.42], [3.95, 2.299, 17.47], [4.222, 2.242, 13.489], [-0.11, 1.645, 13.564], [7.191, 10.088, 13.219], [8.131, 4.613, 13.147], [0.873, 10.272, 18.832], [3.185, 9.156, 14.239], [5.555, 1.943, 14.658], [9.489, 0.463, 12.4], [9.35, 6.556, 15.433], [8.578, 2.53, 16.632]]}, "notes_on_the_results": {"known_limit": "Where our DFT code holds a lanthanide's 4f shell in the core, it uses pslibrary's PAW files with an added f projector. That projector was set by agreement with VASP, so a repeat in VASP isn't wholly independent. "}, "run_times": ["melt and quench of 2 cells with the learned potential PET-MAD, 64 runs (164 atoms): 2,640 to 5,559 s each on 4 vCPUs (AMD EPYC, Intel Xeon).", "r²SCAN relaxation in our DFT code, 128 runs (164 atoms): 117 to 1,167 s each on 16 vCPUs (AMD EPYC, Intel Xeon).", "HSE06 single point in our DFT code, 4 runs (164 atoms): 481 to 775 s each on 16 vCPUs (AMD EPYC, Intel Xeon)."]}